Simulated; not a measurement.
{"formula": "LiIO3", "space_group": "P6_3", "property": "lattice thermal conductivity", "of": {"temperature_K": 600}, "method": {"name": "the phonons' Boltzmann equation with three-phonon, four-phonon and isotope scattering, and wave-like tunnelling between branches, on forces from r²SCAN", "program": "The DFT code, phono3py 4.13 and FourPhonon 1.3, with our own scripts for the force constants", "known_error": "In our tests near 300 K, some in PBEsol, crystals that were too anharmonic for this method or had imaginary modes came out at 0.3 to 4 times the measured value."}, "notes": ["Wavevectors q are in the reciprocal axes of the conventional cell.", "The values leave out spin–orbit coupling.", "The remaining notes are on the crystal's structure and ground state.", "The gap in r²SCAN is typically 20 to 30% too narrow, by our tests."], "caution": "Some of these results are doubtful; see the notes after them.", "values": {"conductivity_W_per_m_K": null}, "structure": {"cell": {"a": 5.477, "c": 5.142}, "sites": [["Li", "2a", 0, 0, 0], ["I", "2b", "1/3", "2/3", 0.0716], ["O", "6c", 0.0956, 0.7551, 0.2376]], "relaxed_in": "r²SCAN", "starting_structure": "a measured one from the Crystallography Open Database"}, "ground_state": {"method": "r²SCAN", "program": "dft", "energy_above_hull_meV_per_atom": 0, "magnetic_order": "none"}, "notes_on_the_results": {"notes": ["The conductivity isn't settled, since at 600 K the calculated widths of its phonons are on average 12.8% of their frequencies, and we trust this perturbation theory only up to 8%. Without four-phonon scattering, whose calculated rates are unsure once they are so high, the mean width would be 8.4%. The fitted force constants give no imaginary phonon.", "The solution itself came to 1.34 W/(m K), as a mean over directions. That and the figures below may be far off, and count as no values. In our tests, crystals that were too anharmonic mostly came out at 0.4 to 0.9 times their measured conductivities, but CuI at 4 times. The force constants were fitted to the forces in 142 randomly displaced supercells, with Born charges found by perturbation theory with r²SCAN.", "By direction, the solution came to 1.33 W/(m K) in the plane of a and b, and 1.36 along c.", "The heat capacity is 2.86 MJ/(m³ K). In displacements as large as classical thermal motion's, the cubic forces are 24% of the harmonic ones. The strongest bonds set that figure, which says little of a loosely held atom. Over all the modes, most of which carry little heat, the phonons' widths are on average 12.8% of their frequencies, and would be 8.4% without four-phonon scattering. Four-phonon collisions make 22% of the scattering of those that carry the heat.", "Half of the heat is carried by phonons below 62 cm⁻¹, and nine tenths below 239, in a spectrum that reaches 839 and whose widest gap runs from 500 to 740. Half is carried by free paths of over 3.0 nm, in modes that hold 1.9% of the heat capacity. Half is carried by phonons that are faster than 2.2 km/s, and half by those that live longer than 1.3 ps. These medians follow whichever modes still carry the heat, so more scattering can raise them.", "By frequency, in steps of 50 cm⁻¹ from zero, the shares of the heat are 39, 36, 9, 4, 3, 1, 2, 1 and 1%, with 4% above 450. By branch, counted from the lowest at each wavevector, the first 6 carry 17, 26, 25, 6, 5 and 2%, and the other 24 together 18%.", "These are the 8 modes with the largest shares of the heat on this mesh of 891 wavevectors, each with its number of equivalent wavevectors, its frequency, speed and lifetime, and their joint share: branch 2 at q = (1/9, 0, 1/11), ×12, 26 cm⁻¹, 2.6 km/s, 9.2 ps, 5.0%; branch 3 at q = (0, 0, 1/11), ×2, 25 cm⁻¹, 4.2 km/s, 23 ps, 4.9%; branch 3 at q = (1/9, 0, 1/11), ×12, 44 cm⁻¹, 4.3 km/s, 2.6 ps, 3.8%; branch 3 at q = (1/9, 0, 0), ×6, 35 cm⁻¹, 4.4 km/s, 3.6 ps, 3.5%; branch 2 at q = (1/9, 0, 0), ×6, 21 cm⁻¹, 2.5 km/s, 8.3 ps, 2.6%; branch 2 at q = (1/9, 0, 2/11), ×12, 37 cm⁻¹, 2.4 km/s, 5.1 ps, 1.9%; branch 1 at q = (1/9, 0, 0), ×6, 19 cm⁻¹, 2.4 km/s, 5.9 ps, 1.7%; branch 1 at q = (1/9, 0, 1/11), ×12, 23 cm⁻¹, 2.3 km/s, 4.1 ps, 1.6%. The modes nearest Γ also stand for the longer waves that the mesh misses, so their shares, and those of the lowest frequencies, depend on the mesh. The four-phonon rates are sampled at random, so the lifetime and share of a mode that is scattered mostly that way can be far off.", "It would be 21% higher without four-phonon scattering, the same with one isotope of each element, and the same by relaxation times, which treat every collision as resisting the flow. Tunnelling between modes gives 38% of it, or 0.50 W/(m K), which is left out of the shares of the heat above. Our own correction for the longest sound waves, which phono3py's mesh samples poorly, gives 6% of the conductivity. In grains of 100 nm, whose walls scatter every phonon, it is 1.27 W/(m K), or 95% as much. That includes 0.50 W/(m K) of tunnelling, which was calculated again with the walls' scattering added to the modes' widths. Of the heat in those grains, tunnelling aside, half is carried below 67 cm⁻¹ and nine tenths below 283, and the lowest three branches carry 66%. With tunnelling, the conductivity within such a grain is 1.28 W/(m K) along a, 1.28 along b and 1.24 along c. Tunnelling isn't calculated again for the mean values without four-phonon scattering and with one isotope of each element, but is held at 0.50 W/(m K).", "By the fitted force constants, the lowest optical mode at Γ is 96 cm⁻¹, moving the atoms mostly perpendicular to c, with 69% of its kinetic energy on I and 27% on O; and the lowest mode of the waves that double the cell, at M, is 45 cm⁻¹, moving the atoms mostly perpendicular to c, with 50% of its kinetic energy on I and 45% on O. A mode can be low because its atoms are heavy, so these shares needn't show which atom is held most loosely.", "At 600 K its phonons are strongly damped. Heat then also shifts their frequencies, which is left out, and can change the value by a third or more.", "A separate calculation of its harmonic spectrum, by frozen waves, found no imaginary mode at its own wavevectors."]}, "run_times": {"this_property": ["Drawing of randomly displaced supercells: 2 s on 4 vCPUs (AMD EPYC).", "r²SCAN single point, 134 runs: from 11 s (30 atoms, 9 k-points) to 26 s (50 atoms, 2×2×2 k-mesh) on 4 vCPUs (AMD EPYC), summing to 37 min.", "r²SCAN single point, 12 runs (50 atoms): from 9 s to 13 s (both of those: 9 k-points) on 16 vCPUs (AMD EPYC), summing to 2.2 min.", "r²SCAN DFPT permittivity and Born charges with their ground state (10 atoms, 5×5×5 k-mesh, further k-points of its own for the field's response): 8 s on 16 vCPUs (Intel Xeon).", "phono3py and FourPhonon, phonon Boltzmann transport with three-phonon scattering and randomly sampled four-phonon processes, after a fit of force constants to given forces (10 atoms, 891 three-phonon q-points): 4.0 min on 16 vCPUs (AMD EPYC).", "Together these used 4.1 vCPU-hours."]}}